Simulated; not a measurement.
{"material": "amorphous SiO₂/largely crystalline HfO₂ with an oxide layer of Ba", "family": "dipole layers between amorphous silica and largely crystalline hafnia", "design": {"dopant": "Ba", "codopant": null, "share": 50}, "added_cations_1e14_per_cm2": {"Ba": 7.26}, "method": "Learned potentials made this structure. NEP89 quenched the two films, and PET-MAD relaxed them, and then, with every mass set to 25 u, melted the middle of the stack at 5000 K, held it at 3200 K for 4.5 ps, cooled it to 1400 K in 9 ps and then to 100 K, and relaxed it. r²SCAN at 500 eV (PAW, Γ point, dipole correction) then relaxed it for up to 12 steps, towards 0.12 eV/Å. Atoms tagged 0 stayed where the potentials put them, and those tagged 2 moved as one body. The undoped stacks' and crystalline oxides' values were calculated beforehand in the DFT code, with the same PAW files. A threshold shift is the vacuum step of a blank, which is the same stack with a layer of HfO₂, less this stack's.", "check_against_measurements": "This method missed its check: for six elements, differences between mean shifts were 0.32 V off, where 0.25 was allowed and predicting no change gives 0.44. That supports a large change's direction, and not its size. The other quantities are unchecked. No measured shift was compared for Ba.", "limits": "There is no silicon channel, gate metal or fixed charge, and the layer was put at the interface by hand. The potentials have no explicit long-range electrostatics. PET-MAD's energies favour large dipoles more than r²SCAN's do, so it probably exaggerates differences between layers. The slab's free faces can set its gap. The melt's height is fixed by an assumed volume for each oxide, which the added thickness mostly repeats.", "note": "This is one small glass. Its step scatters from glass to glass by 0.6 to 1.2 V, depending on the layer, so only the mean of many is a prediction. A state's shares are as the DFT code divides it among the atoms, and another division would give other shares.", "zero_of_the_shifts": "The blank only adds HfO₂ to HfO₂, which should shift nothing, yet its vacuum step lies 0.26 ± 0.05 V from that of the stack with no layer, for an unknown cause. So the zero of these shifts is unsure by about that much, and those from the blank were mostly more negative than the measured ones.", "threshold_shift_of_all_cells_V": {"mean": -1.329, "standard_error": 0.079, "cells": 126, "mean_from_the_stack_with_no_layer": -1.066}, "r2SCAN": {"vacuum_step_hafnia_less_silica_eV": -0.525, "slab_gap_eV": 3.102, "highest_filled_state_shares": {"Si": 0.0, "O": 0.88, "Hf": 0.0, "Ba": 0.12}, "lowest_empty_state_shares": {"Si": 0.0, "O": 0.44, "Hf": 0.56, "Ba": 0.0}, "threshold_shift_V": -0.635, "largest_force_left_eV_per_angstrom": 0.057, "dopants": {"Ba": {"effective_coordination_number": 5.7, "oxygen_bond_angstrom": 2.711, "share_of_its_oxygens_on_Si": 0.42, "share_of_its_oxygens_on_Hf": 0.55}}, "Si_O_Si_bridges": 44, "oxygens_on_one_Si": 9, "O_O_bonds": 0}, "structure_from_the_learned_potentials": {"cell_angstrom": [10.5, 10.5, 30.0], "elements": "Si Si O O Si O Si O Si Si O O O O O O Si O O Si O O Si O O O O O Si O O O O Si O O Si Si O O Si O Si Si O O Si Si O O O O O O Si O O O O O O O Si O O Si O Si Si O O Si O O O O O O Hf O Hf O O O Hf O O O O O O O Hf O O Hf O O O Hf O Hf Hf Hf Hf O Hf O Hf Hf O Hf O O O O O Hf O O Hf Hf O O Hf Hf O O O O O O O O O Hf Hf O O O Hf O Hf Hf Ba Ba Ba Ba O O O Ba O Ba O Ba Ba O O O", "tags": "0101000011100001110111100100111111100110000111000101011000111001111011102221111221112111112212221111212212212112212121122121211112111222112111121111111111111111", "positions_angstrom": [[4.026, 0.804, 6.23], [8.374, 6.662, 19.48], [7.85, 9.579, 5.384], [7.999, 6.819, 9.925], [6.425, 9.243, 6.141], [7.815, 1.216, 8.597], [9.622, 6.257, 6.059], [5.628, 2.714, 8.877], [4.783, 7.659, 11.062], [2.825, 2.569, 10.739], [1.36, 5.53, 11.671], [0.784, 2.546, 5.539], [5.471, 4.987, 5.59], [0.204, 5.222, 5.358], [9.85, 6.064, 7.677], [5.588, 7.691, 9.638], [6.635, 1.716, 9.59], [1.8, 9.936, 9.619], [6.724, 6.075, 7.651], [6.584, 6.491, 9.194], [10.442, 4.453, 9.882], [3.811, 3.794, 10.351], [0.296, 4.044, 11.508], [9.876, 7.841, 5.712], [8.093, 5.905, 5.549], [4.375, 9.232, 11.455], [2.8, 4.302, 5.478], [1.184, 4.244, 7.551], [8.612, 8.176, 10.68], [5.639, 0.464, 9.908], [1.468, 6.437, 9.177], [2.222, 1.987, 9.37], [6.818, 2.857, 13.59], [4.845, 4.084, 9.143], [5.913, 5.126, 9.807], [3.598, 0.368, 7.763], [8.024, 10.09, 8.507], [1.904, 6.682, 10.725], [5.53, 7.06, 12.325], [4.524, 2.376, 6.074], [1.084, 0.961, 5.842], [5.212, 10.276, 5.757], [9.383, 9.387, 5.953], [10.07, 1.308, 12.486], [9.893, 4.574, 12.758], [3.627, 1.315, 11.479], [1.238, 4.073, 5.939], [2.177, 0.593, 8.552], [4.113, 4.438, 7.73], [5.882, 0.618, 12.504], [6.049, 7.687, 5.743], [3.519, 6.701, 10.778], [2.629, 0.649, 5.361], [7.933, 9.516, 10.014], [7.136, 1.738, 12.522], [6.734, 9.429, 7.743], [9.28, 9.691, 7.559], [1.032, 0.646, 7.43], [7.115, 2.365, 10.994], [1.826, 3.159, 11.836], [1.622, 8.125, 11.505], [10.432, 10.447, 5.26], [4.257, 4.004, 6.173], [8.48, 0.852, 12.74], [2.018, 8.459, 18.25], [0.818, 9.332, 10.769], [10.119, 8.456, 10.126], [0.467, 5.274, 8.571], [4.859, 0.254, 11.277], [8.458, 7.988, 12.247], [0.348, 10.446, 11.846], [6.55, 6.152, 6.056], [5.655, 9.605, 23.928], [8.12, 8.186, 22.585], [3.105, 9.729, 24.041], [2.523, 9.898, 16.065], [1.446, 6.232, 20.191], [0.355, 1.114, 22.01], [2.73, 2.782, 17.901], [0.128, 9.756, 24.084], [9.956, 1.182, 23.731], [6.92, 0.531, 18.076], [0.477, 8.062, 22.097], [5.168, 8.226, 17.484], [9.723, 4.52, 23.598], [1.458, 6.174, 15.143], [9.225, 5.426, 18.891], [9.625, 2.829, 19.903], [3.957, 4.009, 18.812], [0.384, 4.575, 21.923], [3.216, 6.386, 23.969], [8.144, 4.334, 22.414], [5.596, 0.879, 19.741], [0.72, 2.845, 23.878], [8.589, 6.212, 24.059], [6.876, 9.79, 22.358], [6.501, 2.756, 19.66], [1.469, 1.113, 18.126], [5.549, 4.796, 21.897], [4.25, 9.989, 17.157], [5.684, 1.13, 22.122], [5.599, 8.124, 19.598], [4.359, 8.068, 23.479], [2.049, 2.841, 22.352], [8.38, 9.486, 17.474], [2.872, 8.095, 22.065], [1.761, 9.792, 22.435], [1.182, 4.147, 17.977], [4.411, 0.882, 23.732], [0.448, 1.228, 19.917], [4.512, 6.528, 19.677], [9.782, 7.861, 23.636], [0.529, 6.272, 23.94], [5.567, 8.128, 21.78], [2.95, 4.634, 22.124], [6.868, 9.909, 20.361], [5.937, 1.572, 24.74], [5.524, 4.786, 19.695], [9.452, 0.501, 18.745], [8.807, 2.792, 24.44], [7.085, 6.16, 22.541], [0.348, 4.514, 19.728], [8.195, 0.702, 23.01], [1.725, 2.801, 20.261], [4.479, 4.769, 23.633], [6.752, 6.546, 16.469], [10.045, 8.504, 18.149], [4.316, 1.369, 18.134], [8.356, 2.875, 16.901], [3.636, 2.846, 23.802], [1.243, 9.898, 20.406], [7.106, 6.223, 20.429], [9.815, 9.992, 16.124], [5.708, 6.598, 23.915], [2.889, 0.977, 22.21], [1.843, 6.296, 22.371], [8.195, 2.169, 18.611], [4.432, 9.746, 19.453], [6.168, 4.125, 24.42], [3.068, 3.028, 15.995], [0.943, 9.865, 17.259], [6.386, 5.171, 17.921], [0.683, 8.054, 19.79], [6.997, 2.639, 23.5], [10.193, 3.956, 15.39], [3.226, 5.478, 13.679], [5.905, 2.801, 16.06], [2.699, 1.15, 14.173], [0.285, 1.664, 13.867], [10.041, 2.474, 11.371], [5.191, 6.234, 15.359], [6.335, 8.942, 13.922], [8.122, 5.803, 15.256], [3.063, 6.297, 17.298], [5.119, 0.192, 15.59], [7.476, 5.236, 12.578], [10.058, 7.588, 14.416], [7.617, 8.43, 15.988], [7.525, 7.69, 18.481], [9.349, 7.496, 20.399]]}, "structure_after_r2SCAN": {"cell_angstrom": [10.5, 10.5, 30.0], "elements": "Si Si O O Si O Si O Si Si O O O O O O Si O O Si O O Si O O O O O Si O O O O Si O O Si Si O O Si O Si Si O O Si Si O O O O O O Si O O O O O O O Si O O Si O Si Si O O Si O O O O O O Hf O Hf O O O Hf O O O O O O O Hf O O Hf O O O Hf O Hf Hf Hf Hf O Hf O Hf Hf O Hf O O O O O Hf O O Hf Hf O O Hf Hf O O O O O O O O O Hf Hf O O O Hf O Hf Hf Ba Ba Ba Ba O O O Ba O Ba O Ba Ba O O O", "tags": "0101000011100001110111100100111111100110000111000101011000111001111011102221111221112111112212221111212212212112212121122121211112111222112111121111111111111111", "positions_angstrom": [[4.026, 0.804, 6.23], [8.758, 5.725, 19.163], [7.85, 9.579, 5.384], [8.006, 6.776, 9.841], [6.425, 9.243, 6.141], [7.815, 1.216, 8.597], [9.622, 6.257, 6.059], [5.628, 2.714, 8.877], [4.82, 7.65, 11.1], [2.823, 2.527, 10.732], [1.335, 5.513, 11.702], [0.784, 2.546, 5.539], [5.471, 4.987, 5.59], [0.204, 5.222, 5.358], [9.85, 6.064, 7.677], [5.562, 7.668, 9.637], [6.621, 1.698, 9.572], [1.878, 9.86, 9.541], [6.724, 6.075, 7.651], [6.564, 6.472, 9.193], [10.439, 4.438, 9.865], [3.81, 3.76, 10.358], [0.283, 3.957, 11.463], [9.876, 7.841, 5.712], [8.093, 5.905, 5.549], [4.308, 9.205, 11.401], [2.8, 4.302, 5.478], [1.184, 4.244, 7.551], [8.724, 8.076, 10.552], [5.649, 0.425, 9.874], [1.557, 6.354, 9.184], [2.195, 1.974, 9.37], [6.838, 2.684, 13.578], [4.835, 4.074, 9.143], [5.887, 5.116, 9.813], [3.598, 0.368, 7.763], [8.024, 10.09, 8.507], [1.955, 6.614, 10.742], [5.675, 7.134, 12.326], [4.524, 2.376, 6.074], [1.084, 0.961, 5.842], [5.212, 10.276, 5.757], [9.383, 9.387, 5.953], [10.109, 1.169, 12.354], [9.884, 4.456, 12.712], [3.648, 1.286, 11.451], [1.238, 4.073, 5.939], [2.177, 0.593, 8.552], [4.113, 4.438, 7.73], [5.901, 0.514, 12.457], [6.049, 7.687, 5.743], [3.569, 6.629, 10.905], [2.629, 0.649, 5.361], [8.007, 9.464, 10.003], [7.156, 1.628, 12.464], [6.734, 9.429, 7.743], [9.28, 9.691, 7.559], [1.032, 0.646, 7.43], [7.114, 2.326, 10.979], [1.811, 3.139, 11.791], [1.611, 8.076, 11.437], [10.432, 10.447, 5.26], [4.257, 4.004, 6.173], [8.506, 0.741, 12.65], [2.437, 7.636, 17.965], [0.828, 9.227, 10.602], [10.19, 8.335, 9.881], [0.467, 5.274, 8.571], [4.863, 0.2, 11.238], [8.743, 7.833, 12.112], [0.286, 10.349, 11.604], [6.55, 6.152, 6.056], [6.097, 8.652, 23.634], [8.562, 7.233, 22.292], [3.547, 8.776, 23.748], [2.735, 8.955, 15.714], [1.849, 5.306, 19.875], [0.795, 0.198, 21.726], [3.053, 1.85, 17.724], [0.57, 8.804, 23.791], [10.398, 0.229, 23.438], [7.284, -0.356, 17.853], [0.913, 7.092, 21.797], [5.42, 7.264, 17.263], [10.165, 3.567, 23.305], [1.852, 5.419, 14.955], [9.6, 4.488, 18.559], [10.015, 1.901, 19.631], [4.389, 3.087, 18.461], [0.832, 3.632, 21.635], [3.658, 5.434, 23.675], [8.586, 3.381, 22.121], [5.972, -0.061, 19.479], [1.162, 1.892, 23.584], [9.031, 5.259, 23.766], [7.318, 8.838, 22.065], [6.854, 1.846, 19.368], [1.791, 0.172, 17.824], [5.999, 3.816, 21.614], [4.411, 9.023, 16.985], [6.126, 0.177, 21.829], [5.959, 7.172, 19.353], [4.802, 7.116, 23.186], [2.491, 1.888, 22.059], [8.691, 8.593, 17.272], [3.314, 7.143, 21.772], [2.203, 8.839, 22.141], [1.544, 3.266, 17.739], [4.853, -0.071, 23.439], [0.818, 0.288, 19.639], [4.872, 5.578, 19.495], [10.224, 6.908, 23.343], [0.971, 5.319, 23.647], [6.006, 7.165, 21.51], [3.392, 3.681, 21.831], [7.258, 8.937, 20.073], [6.379, 0.62, 24.446], [5.908, 3.867, 19.43], [9.81, -0.43, 18.495], [9.249, 1.839, 24.147], [7.528, 5.208, 22.248], [0.698, 3.603, 19.472], [8.637, -0.251, 22.717], [2.134, 1.852, 19.95], [4.921, 3.816, 23.34], [6.96, 5.834, 16.242], [10.424, 7.557, 17.847], [4.581, 0.409, 18.005], [8.658, 1.992, 16.661], [4.078, 1.893, 23.509], [1.619, 8.965, 20.142], [7.52, 5.273, 20.14], [10.06, 9.11, 15.845], [6.15, 5.645, 23.622], [3.332, 0.025, 21.917], [2.285, 5.343, 22.077], [8.552, 1.258, 18.354], [4.808, 8.789, 19.242], [6.61, 3.172, 24.126], [3.355, 2.088, 15.827], [1.21, 8.942, 16.947], [6.728, 4.367, 17.667], [1.087, 7.13, 19.491], [7.439, 1.686, 23.207], [10.405, 3.443, 15.372], [3.571, 4.986, 13.372], [6.089, 2.157, 16.01], [2.771, 0.398, 14.06], [0.407, 1.388, 13.711], [10.056, 2.386, 11.296], [5.52, 5.236, 15.074], [6.989, 8.936, 13.777], [8.461, 5.252, 15.13], [3.378, 5.342, 17.089], [5.281, -0.627, 15.505], [7.427, 5.057, 12.694], [10.496, 6.798, 13.977], [7.689, 7.768, 15.818], [7.894, 6.792, 18.221], [9.761, 6.529, 20.089]]}, "run_times": ["melt and quench of 2 cells with the learned potential PET-MAD, 64 runs (160 atoms): 2,282 to 7,462 s each on 4 vCPUs (AMD EPYC, Intel Xeon).", "r²SCAN relaxation, 126 runs (160 atoms): 100 to 864 s each on 16 vCPUs (AMD EPYC, Intel Xeon).", "HSE06 single point, 4 runs (160 atoms): 441 to 710 s each on 16 vCPUs (AMD EPYC, Intel Xeon)."]}